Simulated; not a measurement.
{"formula": "Mg6NiAu5", "space_group": "Cmmm", "property": "Bader charges", "method": {"name": "r²SCAN, with Bader's analysis of the density", "program": "our DFT code", "known_error": "In our tests on over 100 crystals, our DFT code's and VASP's mean charges of an element differed by 0.01 e in the median, and by about 0.3 e at most, in perchlorates, where our DFT code's match a calculation with all the electrons."}, "notes": ["Sites are numbered by element in the order of the structure's list, and are given only where an element's atoms differ by 0.05 e or more.", "A Bader charge is not an oxidation state: in a salt it's usually smaller, and in an alloy it also counts how the atoms share the space.", "Our own script averages the atoms' charges, and gives any maximum of the density on a bond between two like atoms of a non-metal or metalloid to those atoms.", "Electrons between the atoms, as in an electride, count as an atom's unless the density has a maximum there.", "The values leave out spin–orbit coupling."], "structure": {"cell": {"a": 4.552, "b": 13.673, "c": 6.512}, "sites": [["Mg", "4k", 0, 0, 0.2461], ["Mg", "8n", 0, 0.3372, 0.243], ["Ni", "2b", 0.5, 0, 0], ["Au", "2c", 0.5, 0, 0.5], ["Au", "4i", 0, 0.1613, 0], ["Au", "4j", 0, 0.1712, 0.5]], "relaxed_in": "r²SCAN", "starting_structure": "a calculated one from the Alexandria database"}, "values": {"mean_charges_e": {"Mg": 1.61, "Ni": -1.11, "Au": -1.71}, "charges_of_unlike_sites_e": {"Au1": -1.84, "Au2": -1.85, "Au3": -1.5}, "mean_basin_volumes_Å3": {"Mg": 5.6, "Ni": 21.8, "Au": 29.4}}, "ground_state": {"method": "r²SCAN", "program": "our DFT code", "energy_above_hull_meV_per_atom": 31, "magnetic_order": "none"}, "notes_on_the_results": {"notes": ["The remaining notes are on the crystal's structure and ground state.", "The crystal's relaxation began in space group P2/m with 12 atoms in the primitive cell, and ended within 0.03 Å of the higher symmetry of space group Cmmm."]}, "run_times": {"this_property": ["Our DFT code, r²SCAN single point with Bader charges (12 atoms, 440 k-points): 21 s on 16 vCPUs (AMD EPYC)."]}}